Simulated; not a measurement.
{"formula": "MgFe2F6", "space_group": "Pnnm", "property": "effective masses", "method": {"name": "r²SCAN+U without spin–orbit coupling or phonons, as the bare bands' conductivity masses, averaged over each edge's carriers at 300 K", "program": "The DFT code and BoltzTraP2 26.3.1"}, "notes": ["A carrier's mass is the harmonic mean over directions.", "The distance to the next band is the least at one k-point, among the states within 0.1 eV of the edge.", "The moments are held in their order, which a real crystal may have lost at 300 K. Another order, even of nearly the same energy, can halve or double a heavy mass.", "Values are capped at 50 mₑ. A heavier mass is only rough, and the interpolation's noise can make it far too light.", "These masses can depend strongly on the U, and with the same U two codes differed by a quarter in one of our tests. Real carriers in such a crystal may hop as small polarons, which are left out.", "Coordinates of k are in the reciprocal axes of the conventional cell.", "The remaining notes are on the crystal's structure and ground state.", "In our tests on five chlorides and bromides, the gap in r²SCAN with a U was up to 1.5 eV too narrow. We have tested no fluoride, whose gap may be several eV too narrow.", "r²SCAN+U can choose the wrong magnetic order, or give one to a crystal that really has none."], "caution": "Some of these results are doubtful; see the notes after them.", "structure": {"cell": {"a": 4.854, "b": 5.401, "c": 8.574}, "sites": [["Mg", "2a", 0, 0, 0], ["Fe", "4f", 0, 0.5, 0.1882], ["F", "4g", 0.1958, 0.32, 0], ["F", "8h", 0.2223, 0.8417, 0.168]], "relaxed_in": "r²SCAN+U (U = 2.5 eV on Fe)", "starting_structure": "a calculated one from the Alexandria database"}, "values": {"electron_mass_mₑ": 1.1, "electron_masses_by_direction_mₑ": {"along b": 0.95, "along a": 1.1, "along c": 1.2}, "electron_density_of_states_mass_mₑ": 0.95, "effective_density_of_conduction_states_at_300_K_per_cm3": 2.3e+19, "conduction_bottom_at": "Γ", "distance_to_the_next_conduction_band_of_its_spin_eV": 0.35, "hole_mass_mₑ": "over 50", "hole_masses_by_direction_mₑ": {"along b": 23, "along a": "over 50", "along c": "over 50"}, "hole_density_of_states_mass_mₑ": 36, "effective_density_of_valence_states_at_300_K_per_cm3": 5.3e+21, "valence_top_at": "zone-boundary point k = (0.5, 0, 0.5)", "distance_to_the_next_valence_band_of_its_spin_eV": 0.0}, "ground_state": {"method": "r²SCAN+U", "program": "dft", "energy_above_hull_meV_per_atom": 55, "magnetic_order": "antiferromagnetic"}, "notes_on_the_results": {"notes": ["The valence band comes within 0.02 eV of its top at Γ too.", "Holes, whose edge lies at the zone-boundary point k = (0.5, 0, 0.5): 23.4 mₑ along b, 220 along a and 550 along c, with a harmonic mean of 61. Their band comes within 0.02 eV of that edge at Γ, where the gap counts as direct. Their density-of-states mass, with all bands and valleys, is 35.7 mₑ. At the edge's own wavevector, the next band of its spin lies 0.03 eV lower. Among the states within 0.1 eV of the edge, that vertical distance falls to zero."], "on_the_method": {"known_error": "We have no test on magnets or on bands as narrow as its holes', whose masses depend strongly on the functional and the U, and whose real carriers often hop as small polarons."}}, "run_times": {"this_property": ["r²SCAN+U single point with band energies, 5 runs (18 atoms, 180 k-points, spin-polarised): from 22 s (bands at 73 k-points) to 49 s (bands at 320 k-points) on 16 vCPUs (AMD EPYC), summing to 2.7 min.", "BoltzTraP2, band interpolation and Boltzmann transport (18 atoms, 10 bands, 241 irreducible k-points): 9 s on 4 vCPUs (AMD EPYC).", "Together these used 43 vCPU-minutes."]}}